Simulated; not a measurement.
{"material": "amorphous BeSiO₃ on GaN", "family": "amorphous insulators on GaN and silicon carbide", "design": {"channel": "GaN", "host": "Si", "guest": "Be", "share": 0.5, "nitrogen": 0}, "what": "band alignment of amorphous BeSiO₃ on GaN(0001)", "method": "The line-up is the mean of 10 stacks in r²SCAN, and the insulator's edges are the median of 6 vibrating cells in dielectric-dependent PBE0. All were quenched with the learned potential PET-MAD. The channel's edges are HSE06's, with spin–orbit coupling. The code is our DFT code, but for the channel's lattice and spin–orbit shift and the permittivity, which are VASP's. The interfaces are abrupt, with no interlayer. A stack has a gap if r²SCAN gives it over 0.3 eV at its one k-point. The others are averaged in, and the barriers are unsound if they are the majority. The optical permittivity is from r²SCAN in VASP.", "check_against_measurements": {"summary": "Barriers for holes were compared with 18 photoemission values from three groups, mostly of simple oxides on GaN. A change of insulator within one group's values was 0.63 eV off, against 1.03 eV for predicting no change, but among the metal oxides alone it was hardly better than predicting no change. Barriers for electrons failed the same check (1.6 eV off, no better than no change), and oxynitrides, the interface's own dipole and the other properties are unchecked.", "properties": {"barrier for holes": {"bar": "missed, with an error in a change of 0.63 eV, where 0.5 was allowed and predicting no change gives 1.03", "least_change_taken_as_resolved": "0.65 eV"}}, "failed": {"barrier for electrons": "an error in a change of 1.63 eV, against a bar of 0.50 and 1.60 for predicting no change"}}, "known_limit": "Against 12 measured cases on GaN and SiC, ten of this method's conduction edges were within about 0.8 eV, as often high as low. MgO's was about 3 eV too low, and that of an oxide of Al and Ti 1.5 eV too high. So a change in the barrier for electrons between insulators was no better than predicting none.", "caveats": ["By our own rule, a cell is partly crystallised if its cations' strongest Bragg peak is over half a perfect crystal's. Glassy ones have 0.15 to 0.4 of it, and some lie between.", "The hybrid's gaps of these glasses can miss those of real films by about 2 eV either way. Silica's is 9.9 eV against a measured 8.9 (Afanas'ev and Stesmans, 2000), and MgO's barriers on GaN are 2.3 eV for holes and 0.1 for electrons, against a measured 1.2 and 2.8 (Supardan and colleagues, 2019)."], "against_photoemission": "This very pair wasn't compared. In the check's SiO₂ on GaN, the barrier for holes is within 0.1 eV of the median of 2 series of measurements (whose values span 1.2 eV). This design may miss by another amount.", "percent_of_stacks_with_a_gap": 100.0, "channel_gap_ev": 3.154, "values": {"electron_barrier_ev": 4.298, "hole_barrier_ev": 1.531, "insulator_gap_ev": 8.983, "density_g_cm3": 2.253, "optical_permittivity": 2.289}, "standard_errors_of_sampling": {"electron_barrier_ev": 0.137, "hole_barrier_ev": 0.181, "insulator_gap_ev": 0.136, "density_g_cm3": 0.016, "optical_permittivity": 0.013}, "partly_crystallised_but_counted_with_the_rest": {"stacks": "0 of 10", "cells_of_the_glass": "0 of 6"}, "definitions": "The barrier for holes is the channel's valence edge less the insulator's, and that for electrons is the insulator's conduction edge less the channel's. By our own rule, the glass's valence edge passes over one filled level for every 20 anions, which in oxides usually puts it 0.2 to 0.7 eV under the highest, and with nitrogen can put it further. Its conduction edge passes over up to as many empty levels that are spread over fewer than ten atoms.", "run_times": ["r²SCAN and HSE06 on the channel's crystal in our DFT code (4 atoms): 11 s on 16 vCPUs (Intel Xeon).", "melt, quench and vibrations of the glass with PET-MAD, 6 runs (130 atoms): 3,384 to 3,526 s each on 4 vCPUs (AMD EPYC).", "r²SCAN relaxation of the glass in our DFT code, 6 runs (130 atoms): 120 to 765 s each on 16 vCPUs (AMD EPYC, Intel Xeon).", "levels of the glass in our DFT code, once with HSE06 and twice with dielectric-dependent PBE0, 6 runs (130 atoms): 273 to 659 s each on 16 vCPUs (AMD EPYC, Intel Xeon).", "melt and quench of the insulator on the channel with PET-MAD, 10 runs (312 atoms): 750 to 2,808 s each on 16 vCPUs (AMD EPYC, Intel Xeon).", "r²SCAN relaxation of the stack in our DFT code, 10 runs (402 atoms): 304 to 641 s each on 16 vCPUs (AMD EPYC, Intel Xeon)."]}